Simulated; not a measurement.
{"formula": "Fe2Se3", "space_group": "C2/m", "property": "magnetocrystalline anisotropy and orbital moments", "method": {"name": "r²SCAN with spin–orbit coupling, in the projected form, by second variation, summed by tetrahedra, without the spins' canting", "program": "dft", "known_error": "On 20 ferromagnetic metals in our tests, given their measured structures and orders, it had the measured easy direction for 16 and the anisotropy constant within a factor of two for 10, but another order can reverse its sign. r²SCAN has no unique form for spins that can tilt. On 60 random magnets with small cells, in the DFT code but with smearing, older PAW data and coarser k-meshes, the spin–orbit part in its multicollinear form, which we trust less, differed from the projected form's by a median of 21%, and had the other sign for 6."}, "notes": ["These values belong to the calculated collinear order, which may well not be the real one, and another order would have others.", "In the calculated order, spins are opposed in all of the Fe1–Fe2 pairs at 3.18 Å and in none of the Fe1–Fe1 pairs at 3.62 Å. An element's sites are numbered as they come in the structure. The real crystal's pattern can be another.", "The anisotropy is for 0 K, and includes the dipolar energy. We haven't tested the orbital moments against measurements.", "The remaining notes are on the crystal's structure and ground state.", "Without a U, r²SCAN can turn an insulating sulfide or selenide with moments into a metal, as r²SCAN did GaV₄S₈ in our tests, though most such metals had no gap in HSE06 either.", "r²SCAN can give a metal moments that are too large, or that the real one lacks, and can choose the wrong order."], "structure": {"cell": {"a": 13.252, "b": 3.621, "c": 8.485, "beta": 104.14}, "sites": [["Fe", "4i", 0.144, 0, 0.3184], ["Fe", "4i", 0.3403, 0, 0.1646], ["Se", "4i", 0.1383, 0, 0.0286], ["Se", "4i", 0.2058, 0, 0.6395], ["Se", "4i", 0.4809, 0, 0.681]], "relaxed_in": "r²SCAN", "starting_structure": "a calculated one from the Open Quantum Materials Database"}, "values": {"anisotropy_constant_MJ_per_m3": 0.65, "anisotropy_energy_meV_per_magnetic_atom": 0.2, "easy_axis": "b", "hard_axis": "[0.36 0 1]", "direction_is_clear_of_the_k_point_error": true, "orbital_moments_μB": {"spins along b": {"Fe1": 0.072, "Fe2": 0.08, "Se1": -0.001, "Se2": -0.003, "Se3": -0.002}, "spins along [1 0 −0.57]": {"Fe1": 0.071, "Fe2": 0.068, "Se1": 0.002, "Se2": -0.003, "Se3": -0.001}}}, "ground_state": {"method": "r²SCAN", "program": "dft", "energy_above_hull_meV_per_atom": 97, "magnetic_order": "ferrimagnetic"}, "notes_on_the_results": {"notes": ["Spin–orbit coupling is added to the collinear state by second variation. In r²SCAN the spin moments within atomic spheres are Fe1 3.43, Fe2 −3.43, Se1 −0.07, Se3 0.06 μB.", "The easiest direction is b. Spins along [1 0 −0.57] cost 0.200 meV per magnetic atom more, and along [0.36 0 1], the hardest, 0.250. The barrier between the first two is K = 0.65 MJ/m³, to within about 0.01 from the k-points and how they are summed.", "In meV per magnetic atom, the energy along [1 0 −0.57] less that along b is made of +0.130 from spin–orbit coupling in second variation with smearing, +0.000 from removing the smearing and +0.070 from the dipolar fields between the atoms (without a sample's shape). Half the change in each element's spin–orbit energy is Fe +0.098, Se +0.048. That splits what two elements cause together equally between them, and would add up to the first part if second order were exact.", "Orbital moments are means over a site's atoms, projected on orthogonalised (Löwdin) atomic orbitals, in second variation, and positive where parallel to the atom's spin.", "The dipolar part is summed over the spin density of the run without spin–orbit coupling. It leaves out each atom's field on itself, taking an atom to be all the points that lie nearest to it.", "In its projected form, r²SCAN sees the spin density only along the direction that is being tested, so a tilt of the spins away from that direction has no exchange field. Symmetry lets the spins cant when they lie along some of these directions. The projected form leaves out the energy of that canting, which can exceed the whole anisotropy, and reverse its sign.", "The finest k-mesh has 1,800 points. The directions' energies are summed on it by tetrahedra, which have no smearing but converge more slowly with the k-mesh. The density, the spin and orbital moments and the elements' shares have a Gaussian smearing of 0.1 eV. The PAW data and the cutoff, of 561 eV, are the defaults of the DFT code.", "The remaining notes are on the crystal's structure and ground state.", "Its opposed Fe moments are equal, as in an antiferromagnet, and it counts as ferrimagnetic only because no symmetry relates their sites."]}, "run_times": {"this_property": ["r²SCAN single point (10 atoms, 225 k-points, spin-polarised): 21 s on 8 vCPUs (Intel Xeon).", "NumPy and SciPy, dipolar sum over the spin density: 4 s on 8 vCPUs (Intel Xeon).", "r²SCAN single point with force-theorem magnetic anisotropy, continued from the converged state (10 atoms, 225 k-points, 1,800-point k-mesh for the non-self-consistent bands, spin-polarised): 2.9 min on 8 vCPUs (Intel Xeon).", "Together these used 26 vCPU-minutes."]}}